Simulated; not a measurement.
{"material": "Fm-3m DyH₂(111) on Im-3m Nb(110)", "family": "joints between two conductors", "design": {"substrate": "Nb", "film": "DyH2", "fit": 1}, "method": "One abrupt interface between two stoichiometric slabs in vacuum, at 0 K, with the film strained to the substrate. Indices are on the axes of each space group's standard setting. Each crystal was relaxed beforehand in r²SCAN+rVV10 in VASP. The learned potential PET-MAD ranked its faces and endings, and with D3 chose the arrangement, and but for magnetic metals and some other magnets set the film's thinning and inner displacements and each slab's far face, which DFT holds as they are. r²SCAN+rVV10 in our DFT code (PAW, 480 eV, dipole correction) relaxed up to 6 Å on each side of the interface, and the same atoms of each slab alone, for up to three pairs of endings. The values are those of the pair with the highest work of separation less the cost of its two cuts, which is the potential's less what the bare slabs gain in DFT.", "check_against_measurements": {"summary": "The works were compared with published values for 30 pairs. The 6 pairs of solid elements, whose values rest on estimated surface energies, were 0.27 J/m² off (root mean square), but the 24 of a metal on a carbide, nitride or boride, mostly measured as liquid drops and then raised by 28% (the median by which the solid metals' calculated surface energies exceed their liquids' measured surface tensions), were 1.3 J/m² too high on average, and their differences hardly beat predicting none (1.15 against 1.26 J/m²). The work functions of 41 faces, nearly all of elements, were 0.31 eV off, and 0.11 eV too low on average. Works between other compounds, and the distance, are unchecked. About a fifth of the library was added after this comparison: most of its magnets, ordered alloys and semimetals, every crystal of over 24 atoms, and those with Pr, Nd or a noble gas.", "properties": {"work of separation": {"bar": "missed, with an error in a change of 1.18 J/m², against a bar of 0.45 and 1.44 for predicting no change", "least_change_taken_as_resolved": "1.45 J/m²"}, "contact potential": {"bar": "missed, with an error in a change of 0.41 eV, against a bar of 0.30 and 0.82 for predicting no change", "least_change_taken_as_resolved": "0.45 eV"}}}, "known_limit": "Where our DFT code holds a lanthanide's 4f shell in the core, it uses pslibrary's PAW files with an added f projector. That projector was set by agreement with VASP, so a repeat in VASP isn't wholly independent.", "warnings": ["The 4f electrons of Dy are held in the core, as for a trivalent atom, by pslibrary's PAW files with an added f projector that was set by agreement with VASP.", "Nothing tests how far the two crystals would react in time, or whether this interface could be grown. Other faces, endings or oxygen contents can give very different values."], "substrate": {"formula": "Nb", "space_group": "Im-3m", "lattice_lengths_A": [3.294, 3.294, 3.294], "face": "(110)", "cells_in_the_ending": 1, "outer_planes_before_relaxing": "Nb, Nb at 2.3 Å", "bare_work_function_eV": 4.73}, "film": {"formula": "DyH2", "space_group": "Fm-3m", "lattice_lengths_A": [5.168, 5.168, 5.168], "face": "(111)", "cells_in_the_ending": 1, "outer_planes_before_relaxing": "H, Dy at 0.7 Å, H at 1.5 Å, H at 3.0 Å", "on_the_relaxed_bare_face": "each element's outermost atom lies at a depth of 0.0 Å for H and 1.0 Å for Dy", "note": "The lattice lengths are the unstrained crystal's, and the bare levels the strained film's.", "bare_work_function_eV": 2.97}, "fit": "6 cells of DyH₂(111) on 9 of Nb(110), with [10-1] along [3-3-1], in 69.1 Å² and 117 atoms; the film is strained by +2.7% and −3.1% in the plane and +0.2% along its normal", "values": {"work_of_separation_J_per_m2": 2.29, "shortest_distance_across_A": 1.99, "contact_potential_eV": -1.75}, "standard_errors": {}, "definitions": {"work_of_separation_J_per_m2": "The energy to part the interface into two relaxed slabs, with the film still strained.", "shortest_distance_across_A": "The shortest distance between an atom of the substrate and one of the film.", "contact_potential_eV": "The film's work function less the substrate's, on the bare faces that join."}, "search": ["the learned potential PET-MAD, with D3's dispersion, relaxed 32 placings, and has a work of separation of 2.31 J/m² for this one", "DyH₂ ends, before relaxing and in one cell of its face, in H, Dy at 0.7 Å, H at 1.5 Å, H at 3.0 Å", "the potential has no spin, and was given Y in place of Dy"], "other_endings": [], "bonding": "shortest distance across 1.99 Å (H–Nb, the film's atom first); contacts within 1.17 times their covalent radii and 0.7 Å of both atoms' shortest: H–Nb 11.6 per nm² at 1.99–2.14 Å, Dy–Nb 1.4 per nm² at 2.98 Å", "structure": {"cell_A": [[-6.657, 2.69, 0.0], [-5.706, -8.069, 0.0], [0.0, 0.0, 35.84]], "symbols": "Nb Nb Nb Nb Nb Nb Nb Nb Nb Nb Nb Nb Nb Nb Nb Nb Nb Nb Nb Nb Nb Nb Nb Nb Nb Nb Nb Nb Nb Nb Nb Nb Nb Nb Nb Nb Nb Nb Nb Nb Nb Nb Nb Nb Nb H Dy H H Dy H H Dy H H Dy H H Dy H H Dy H H Dy H H Dy H H Dy H H Dy H H Dy H H Dy H H Dy H H Dy H H Dy H H Dy H H Dy H H Dy H H Dy H H Dy H H Dy H H Dy H H Dy H H Dy H", "substrate_atoms": 45, "positions_from_the_learned_potential_A": [[-9.51, -5.38, 6.94], [-8.56, -4.04, 9.17], [-9.51, -5.38, 11.51], [-8.53, -4.07, 13.88], [-9.54, -5.38, 16.3], [-6.66, -5.38, 6.94], [-5.71, -4.04, 9.17], [-6.66, -5.38, 11.51], [-5.68, -4.08, 13.78], [-6.57, -5.47, 16.16], [-7.61, -2.69, 6.94], [-6.66, -1.35, 9.17], [-7.61, -2.69, 11.51], [-6.67, -1.31, 13.84], [-7.45, -2.85, 16.24], [-10.46, -2.69, 6.94], [-2.86, -4.04, 9.17], [-3.8, -5.38, 11.51], [-9.46, -1.4, 13.84], [-10.24, -2.56, 16.26], [-4.76, -2.69, 6.94], [-3.81, -1.35, 9.17], [-4.75, -2.69, 11.51], [-3.81, -1.3, 13.8], [-4.71, -2.69, 15.79], [-5.71, -0.0, 6.94], [-4.76, 1.34, 9.17], [-5.71, -0.0, 11.51], [-4.78, 1.38, 13.88], [-5.89, -0.05, 16.17], [-8.56, -0.0, 6.94], [-0.95, -1.35, 9.17], [-1.9, -2.69, 11.51], [-0.98, -1.29, 13.87], [-1.9, -2.61, 16.16], [-2.86, -0.0, 6.94], [-7.61, -6.73, 9.17], [-2.85, -0.0, 11.51], [-7.62, -6.7, 13.87], [-3.06, -0.01, 16.28], [-6.66, 2.69, 6.94], [-4.76, -6.73, 9.17], [0.0, 0.0, 11.51], [-11.38, -4.07, 13.9], [-5.72, -7.99, 16.2], [-12.0, -5.48, 28.9], [-4.43, -6.25, 27.96], [-9.85, -5.24, 27.28], [-11.08, -3.58, 25.77], [-9.84, -5.25, 24.99], [-6.23, 2.49, 24.24], [-9.83, -5.27, 22.76], [-6.22, 2.46, 22.01], [-11.01, -3.68, 21.27], [-6.21, 2.45, 19.8], [-11.03, -3.73, 19.02], [-9.73, -5.36, 18.29], [-2.65, -2.35, 28.9], [-1.73, -0.43, 27.96], [-7.16, 0.59, 27.28], [-1.73, -0.44, 25.77], [-7.15, 0.57, 24.99], [-2.59, -2.44, 24.24], [-7.15, 0.55, 22.75], [-2.59, -2.46, 21.97], [-1.66, -0.55, 21.25], [-2.63, -2.45, 19.73], [-1.6, -0.59, 19.01], [-7.25, 0.3, 17.78], [-5.66, -4.59, 28.9], [-4.74, -2.67, 27.96], [-3.51, -4.34, 27.28], [-4.74, -2.68, 25.77], [-3.5, -4.36, 24.99], [-5.6, -4.69, 24.24], [-3.5, -4.36, 22.74], [-5.58, -4.69, 21.97], [-4.68, -2.78, 21.15], [-5.59, -4.68, 19.73], [-4.69, -2.78, 18.8], [-3.51, -4.61, 18.19], [-8.67, -6.83, 28.9], [-7.76, -4.91, 27.96], [-6.52, -6.58, 27.28], [-7.75, -4.92, 25.77], [-6.52, -6.6, 24.99], [-2.9, 1.14, 24.24], [-6.5, -6.61, 22.75], [-2.89, 1.12, 22.0], [-7.68, -5.02, 21.25], [-2.84, 1.1, 19.8], [-7.69, -5.04, 19.02], [-6.33, -6.74, 17.85], [-5.98, -1.0, 28.9], [-5.06, 0.92, 27.96], [-3.83, -0.76, 27.28], [-5.06, 0.9, 25.77], [-3.82, -0.77, 24.99], [-5.92, -1.1, 24.24], [-3.82, -0.79, 22.74], [-5.91, -1.12, 21.96], [-4.98, 0.8, 21.25], [-5.9, -1.11, 19.7], [-4.93, 0.83, 19.01], [-3.57, -0.63, 18.12], [-8.99, -3.24, 28.9], [-8.07, -1.32, 27.96], [-6.84, -3.0, 27.28], [-8.07, -1.34, 25.77], [-6.83, -3.01, 24.99], [-8.93, -3.34, 24.24], [-6.82, -3.02, 22.74], [-8.92, -3.36, 22.01], [-8.02, -1.44, 21.24], [-8.93, -3.38, 19.81], [-8.06, -1.46, 18.99], [-6.91, -3.11, 18.2]], "relaxed_positions_A": [[-9.51, -5.38, 6.94], [-8.56, -4.04, 9.17], [-9.51, -5.38, 11.51], [-8.52, -4.08, 13.85], [-9.55, -5.34, 16.28], [-6.66, -5.38, 6.94], [-5.71, -4.04, 9.17], [-6.66, -5.38, 11.51], [-5.68, -4.07, 13.79], [-6.56, -5.46, 16.16], [-7.61, -2.69, 6.94], [-6.66, -1.35, 9.17], [-7.61, -2.69, 11.51], [-6.66, -1.33, 13.84], [-7.45, -2.86, 16.17], [-10.46, -2.69, 6.94], [-2.86, -4.04, 9.17], [-3.8, -5.38, 11.51], [-9.45, -1.39, 13.81], [-10.24, -2.6, 16.23], [-4.76, -2.69, 6.94], [-3.81, -1.35, 9.17], [-4.75, -2.69, 11.51], [-3.81, -1.3, 13.81], [-4.64, -2.65, 15.81], [-5.71, -0.0, 6.94], [-4.76, 1.34, 9.17], [-5.71, 0.0, 11.51], [-4.78, 1.38, 13.87], [-5.86, 0.01, 16.15], [-8.56, -0.0, 6.94], [-0.95, -1.35, 9.17], [-1.9, -2.69, 11.51], [-0.97, -1.27, 13.86], [-1.87, -2.63, 16.12], [-2.86, -0.0, 6.94], [-7.61, -6.73, 9.17], [-2.85, 0.0, 11.51], [-7.63, -6.69, 13.88], [-3.07, 0.03, 16.24], [-6.66, 2.69, 6.94], [-4.76, -6.73, 9.17], [0.0, 0.0, 11.51], [-11.37, -4.06, 13.89], [-5.73, -7.99, 16.2], [-12.02, -5.5, 28.81], [-4.45, -6.27, 27.87], [-9.88, -5.25, 27.19], [-11.1, -3.59, 25.68], [-9.87, -5.27, 24.9], [-6.26, 2.47, 24.15], [-9.86, -5.28, 22.69], [-6.25, 2.46, 21.93], [-11.03, -3.7, 21.21], [-6.22, 2.43, 19.72], [-11.03, -3.76, 18.98], [-9.74, -5.37, 18.26], [-2.67, -2.36, 28.81], [-1.76, -0.44, 27.87], [-7.18, 0.58, 27.19], [-1.75, -0.45, 25.68], [-7.17, 0.56, 24.9], [-2.61, -2.46, 24.15], [-7.17, 0.54, 22.68], [-2.61, -2.47, 21.9], [-1.68, -0.57, 21.19], [-2.63, -2.47, 19.63], [-1.61, -0.62, 18.94], [-7.19, 0.31, 17.77], [-5.68, -4.6, 28.81], [-4.77, -2.68, 27.87], [-3.54, -4.36, 27.19], [-4.76, -2.7, 25.68], [-3.53, -4.37, 24.9], [-5.62, -4.7, 24.15], [-3.52, -4.37, 22.68], [-5.6, -4.7, 21.91], [-4.69, -2.8, 21.08], [-5.6, -4.7, 19.66], [-4.7, -2.83, 18.79], [-3.51, -4.63, 18.18], [-8.69, -6.84, 28.81], [-7.78, -4.92, 27.87], [-6.55, -6.6, 27.19], [-7.77, -4.94, 25.68], [-6.54, -6.61, 24.9], [-2.93, 1.13, 24.15], [-6.51, -6.61, 22.69], [-2.89, 1.12, 21.93], [-7.69, -5.03, 21.2], [-2.84, 1.08, 19.71], [-7.71, -5.06, 18.97], [-6.35, -6.76, 17.84], [-6.0, -1.01, 28.81], [-5.09, 0.91, 27.87], [-3.85, -0.77, 27.19], [-5.08, 0.89, 25.68], [-3.85, -0.78, 24.9], [-5.94, -1.11, 24.15], [-3.84, -0.79, 22.67], [-5.94, -1.12, 21.88], [-4.98, 0.77, 21.19], [-5.92, -1.12, 19.62], [-4.92, 0.83, 18.95], [-3.6, -0.66, 18.06], [-9.01, -3.26, 28.81], [-8.1, -1.33, 27.87], [-6.86, -3.01, 27.19], [-8.09, -1.35, 25.68], [-6.86, -3.02, 24.9], [-8.95, -3.35, 24.15], [-6.84, -3.03, 22.67], [-8.94, -3.37, 21.94], [-8.04, -1.47, 21.17], [-8.94, -3.4, 19.74], [-8.07, -1.51, 18.93], [-6.88, -3.14, 18.13]], "largest_force_eV_per_A": 0.05}, "run_times": ["structure search with the learned potential PET-MAD and D3 (117 atoms): 168 s on 16 vCPUs (Intel Xeon).", "r²SCAN+rVV10 relaxation of a slab in our DFT code, 3 runs (45 to 117 atoms): 37 to 263 s each on 16 vCPUs (Intel Xeon).", "r²SCAN+rVV10 single point of a slab in our DFT code, 3 runs (45 to 117 atoms): 26 to 416 s each on 16 vCPUs (Intel Xeon)."]}